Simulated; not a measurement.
{"material": "P6₃/mmc Ti₂GaN(0001) on Pm-3m HoTl(111)", "family": "joints between two conductors", "design": {"substrate": "HoTl", "film": "Ti2GaN", "fit": 1}, "method": "One abrupt interface between two stoichiometric slabs in vacuum, at 0 K, with the film strained to the substrate. Indices are on the axes of each space group's standard setting. Each crystal was relaxed beforehand in r²SCAN+rVV10 in VASP. The learned potential PET-MAD ranked its faces and endings, and with D3 chose the arrangement, and but for magnetic metals and some other magnets set the film's thinning and inner displacements and each slab's far face, which DFT holds as they are. r²SCAN+rVV10 in our DFT code (PAW, 480 eV, dipole correction) relaxed up to 6 Å on each side of the interface, and the same atoms of each slab alone, for up to three pairs of endings. The values are those of the pair with the highest work of separation less the cost of its two cuts, which is the potential's less what the bare slabs gain in DFT.", "check_against_measurements": {"summary": "The works were compared with published values for 30 pairs. The 6 pairs of solid elements, whose values rest on estimated surface energies, were 0.27 J/m² off (root mean square), but the 24 of a metal on a carbide, nitride or boride, mostly measured as liquid drops and then raised by 28% (the median by which the solid metals' calculated surface energies exceed their liquids' measured surface tensions), were 1.3 J/m² too high on average, and their differences hardly beat predicting none (1.15 against 1.26 J/m²). The work functions of 41 faces, nearly all of elements, were 0.31 eV off, and 0.11 eV too low on average. Works between other compounds, and the distance, are unchecked. About a fifth of the library was added after this comparison: most of its magnets, ordered alloys and semimetals, every crystal of over 24 atoms, and those with Pr, Nd or a noble gas.", "properties": {"work of separation": {"bar": "missed, with an error in a change of 1.18 J/m², against a bar of 0.45 and 1.44 for predicting no change", "least_change_taken_as_resolved": "1.45 J/m²"}, "contact potential": {"bar": "missed, with an error in a change of 0.41 eV, against a bar of 0.30 and 0.82 for predicting no change", "least_change_taken_as_resolved": "0.45 eV"}}}, "known_limit": "Where our DFT code holds a lanthanide's 4f shell in the core, it uses pslibrary's PAW files with an added f projector. That projector was set by agreement with VASP, so a repeat in VASP isn't wholly independent.", "warnings": ["The 4f electrons of Ho are held in the core, as for a trivalent atom, by pslibrary's PAW files with an added f projector that was set by agreement with VASP.", "Nothing tests how far the two crystals would react in time, or whether this interface could be grown. Other faces, endings or oxygen contents can give very different values."], "substrate": {"formula": "HoTl", "space_group": "Pm-3m", "lattice_lengths_A": [3.731, 3.731, 3.731], "face": "(111)", "cells_in_the_ending": 1, "outer_planes_before_relaxing": "Tl, Ho at 1.1 Å, Tl at 2.2 Å", "on_the_relaxed_bare_face": "each element's outermost atom lies at a depth of 0.0 Å for Tl and 1.1 Å for Ho", "bare_work_function_eV": 4.19}, "film": {"formula": "Ti2GaN", "space_group": "P6_3/mmc", "lattice_lengths_A": [2.993, 2.993, 13.243], "face": "(0001)", "cells_in_the_ending": 1, "outer_planes_before_relaxing": "Ti, N at 1.2 Å, Ti at 2.3 Å", "on_the_relaxed_bare_face": "each element's outermost atom lies at a depth of 0.0 Å for Ti, 1.1 Å for N and 4.4 Å for Ga", "note": "The lattice lengths are the unstrained crystal's, and the bare levels the strained film's.", "bare_work_function_eV": 4.89}, "fit": "3 cells of Ti₂GaN(0001) on 1 of HoTl(111), with [01-10] along [10-1], in 24.1 Å² and 36 atoms; the film is strained by +1.8% and +1.8% in the plane and −1.0% along its normal", "values": {"work_of_separation_J_per_m2": 2.9, "shortest_distance_across_A": 2.9, "contact_potential_eV": 0.7}, "standard_errors": {}, "definitions": {"work_of_separation_J_per_m2": "The energy to part the interface into two relaxed slabs, with the film still strained.", "shortest_distance_across_A": "The shortest distance between an atom of the substrate and one of the film.", "contact_potential_eV": "The film's work function less the substrate's, on the bare faces that join."}, "search": ["the learned potential PET-MAD, with D3's dispersion, relaxed 32 placings of 4 pairs of endings, and has a work of separation of 3.15 J/m² for this one", "HoTl ends, before relaxing and in one cell of its face, in Tl, Ho at 1.1 Å, Tl at 2.2 Å", "Ti₂GaN ends, before relaxing and in one cell of its face, in Ti, N at 1.2 Å, Ti at 2.3 Å", "the potential has no spin, and was given Y in place of Ho"], "other_endings": ["in the same DFT with HoTl ending in Ho, Tl at 1.1 Å, Ho at 2.2 Å and Ti₂GaN ending in Ga, Ti at 2.2 Å, which ranks 0.20 J/m² behind: contact potential +1.25 eV and work of separation 2.71 J/m², with a bare work function of 2.97 eV for HoTl, a bare work function of 4.22 eV for Ti₂GaN and Ga–Ho nearest across (its joined cell's furthest atom, of Ga, moved 0.81 Å)", "in the same DFT with HoTl ending in Ho, Tl at 1.1 Å, Ho at 2.2 Å, which ranks 0.24 J/m² behind: contact potential +1.92 eV and work of separation 2.68 J/m², with a bare work function of 2.97 eV for HoTl and Ti–Tl nearest across (its joined cell's furthest atom, of Ho, moved 0.82 Å; less sure, for a slab that may have changed form)"], "bonding": "shortest distance across 2.90 Å (Ti–Tl, the film's atom first); contacts within 1.17 times their covalent radii and 0.7 Å of both atoms' shortest: Ti–Tl 12.4 per nm² at 2.90–2.91 Å, Ti–Ho 12.4 per nm² at 3.40–3.41 Å", "structure": {"cell_A": [[5.276, 0.0, 0.0], [-2.638, 4.57, 0.0], [0.0, 0.0, 38.4]], "symbols": "Ho Tl Ho Tl Ho Tl Ho Tl Ho Tl Ho Tl Ga Ti N Ti Ga Ti N Ti Ga Ti N Ti Ga Ti N Ti Ga Ti N Ti Ga Ti N Ti", "substrate_atoms": 12, "positions_from_the_learned_potential_A": [[0.0, 0.0, 6.83], [0.0, 3.05, 7.34], [2.64, 1.52, 8.72], [0.0, 0.0, 9.93], [-0.0, 3.04, 10.93], [2.64, 1.52, 12.08], [-2.64, 4.57, 13.16], [-0.0, 3.05, 14.32], [2.63, 1.52, 15.32], [2.62, 4.57, 16.54], [-0.02, 3.04, 17.77], [2.61, 1.52, 18.4], [-0.04, 3.05, 31.57], [1.71, 0.01, 29.43], [3.47, 0.01, 28.3], [-0.05, 3.06, 27.16], [1.72, 0.01, 25.04], [-0.05, 3.05, 22.92], [3.46, 0.02, 21.79], [-0.91, 4.56, 20.68], [5.24, 0.0, 31.57], [4.35, 1.53, 29.43], [0.83, 1.53, 28.3], [5.23, 0.01, 27.16], [4.35, 1.53, 25.04], [5.23, 0.01, 22.9], [0.85, 1.54, 21.79], [4.37, 1.55, 20.68], [2.6, 1.53, 31.57], [1.71, 3.05, 29.43], [3.47, 3.06, 28.3], [2.59, 1.53, 27.16], [1.72, 3.06, 25.04], [2.59, 1.53, 22.91], [3.47, 3.04, 21.79], [1.69, 3.05, 20.68]], "relaxed_positions_A": [[0.0, 0.0, 6.83], [0.0, 3.05, 7.34], [2.64, 1.52, 8.72], [0.0, 0.0, 9.93], [-0.0, 3.04, 10.93], [2.64, 1.52, 12.08], [-2.64, 4.57, 13.16], [-0.0, 3.06, 14.27], [2.64, 1.53, 15.3], [2.62, 4.58, 16.45], [-0.01, 3.05, 17.71], [2.62, 1.53, 18.35], [-0.02, 3.05, 31.54], [1.73, 0.01, 29.4], [3.48, 0.01, 28.27], [-0.04, 3.05, 27.13], [1.73, 0.01, 25.01], [-0.03, 3.05, 22.88], [3.46, 0.01, 21.74], [-0.92, 4.55, 20.64], [5.25, 0.0, 31.54], [4.37, 1.53, 29.4], [0.85, 1.53, 28.27], [5.24, 0.01, 27.13], [4.37, 1.53, 25.01], [5.24, 0.01, 22.88], [0.86, 1.54, 21.74], [4.39, 1.53, 20.64], [2.62, 1.53, 31.54], [1.73, 3.05, 29.4], [3.48, 3.05, 28.27], [2.6, 1.53, 27.13], [1.73, 3.06, 25.01], [2.6, 1.53, 22.87], [3.49, 3.03, 21.74], [1.71, 3.07, 20.64]], "largest_force_eV_per_A": 0.023}, "run_times": ["structure search with the learned potential PET-MAD and D3 (36 atoms): 98 s on 16 vCPUs (AMD EPYC).", "r²SCAN+rVV10 relaxation of a slab in our DFT code, 7 runs (12 to 36 atoms): 30 to 179 s each on 16 vCPUs (AMD EPYC, Intel Xeon).", "r²SCAN+rVV10 single point of a slab in our DFT code, 7 runs (12 to 36 atoms): 29 to 168 s each on 16 vCPUs (Intel Xeon)."]}